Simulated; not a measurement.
{"formula": "K2Mn3V2O8(CO3)", "space_group": "P6_3/m", "property": "altermagnetism and spin splitting", "method": {"name": "r²SCAN+U (U = 1.7 eV on Mn and 1 eV on V)", "program": "dft", "known_error": "Its classing of a given order agreed with a second analysis for all 137 antiferromagnets in our tests, so it is as sure as the calculated order and structure."}, "notes": ["These values belong to the calculated collinear order, which may well not be the real one, and another order would have others.", "In the calculated order, spins are opposed in all of the Mn2–Mn2 pairs at 3.00 Å. An element's sites are numbered as they come in the structure. The real crystal's pattern can be another.", "The remaining notes are on the crystal's structure and ground state.", "In our tests on oxides of divalent Mn or Ni, the gap in r²SCAN with a U was mostly too narrow, by up to 1.8 eV.", "r²SCAN+U can choose the wrong magnetic order, or give one to a crystal that really has none."], "caution": "The crystal's structure or ground state is in some doubt; see the notes after the results.", "structure": {"cell": {"a": 5.187, "c": 22.362}, "sites": [["K", "4f", "1/3", "2/3", 0.6583], ["Mn", "2a", 0, 0, 0.25], ["Mn", "4f", "1/3", "2/3", 0.004], ["V", "4e", 0, 0, 0.08], ["C", "2c", "1/3", "2/3", 0.25], ["O", "4e", 0, 0, 0.1556], ["O", "6h", 0.0667, 0.4427, 0.25], ["O", "12i", 0.0101, 0.6893, 0.5548]], "relaxed_in": "r²SCAN+U (U = 1.7 eV on Mn and 1 eV on V)", "starting_structure": "a measured one from the Crystallography Open Database"}, "values": {"is_altermagnet": false, "largest_spin_moment_within_a_sphere_μB": 4.17}, "ground_state": {"method": "r²SCAN+U", "program": "dft", "energy_above_hull_meV_per_atom": 0, "magnetic_order": "antiferromagnetic", "kind_of_order_is_decided_in_this_method": false}, "notes_on_the_results": {"notes": ["It isn't an altermagnet, since an inversion takes one spin's atoms to the other's, which makes the two spins' bands the same at every k-point. None of the orders that were searched is one.", "The remaining notes are on the crystal's structure and ground state.", "The magnetic order is undecided, since the lowest states are too close to rank with confidence.", "The gap depends on the order: in r²SCAN+U and on the same k-points, another state, with a net moment of 5.0 μB per formula unit, has a gap that is 0.06 eV narrower."]}}